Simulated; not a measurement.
{"formula": "CaGa2Se4", "space_group": "I422", "property": "point defect", "of": {"defect": "Ga on Se's site"}, "method": {"name": "HSE06 supercell at one k-point, with the atoms held where r²SCAN+rVV10 left them after a search in PBEsol, and corrected for its size", "program": "VASP 6.6.1, with our DFT code for the band gap and the permittivities, and pydefect 0.10.1 for the correction"}, "notes": ["Charges from +3 to −3 were calculated, in a supercell of 56 atoms whose images lie 12.3 Å apart. There, at one mean-value k-point, away from Γ, VASP relaxed 24 defect structures with PBEsol, and then, with r²SCAN+rVV10, the best at each charge that the defect held. A relaxation stops, often at its first step in the second functional, once it is predicted to gain under 4 meV more in the first or 8 meV in the second, and that gain is counted. One that runs out of steps may have up to 50 meV left. The size correction (after Kumagai and Oba) uses a static permittivity of 11.6 to 18.2 by axis.", "VASP then ran HSE06 on six of the defect's structures and on the perfect cell, with the atoms held. Those are the states that were stable in r²SCAN or might become so, and the hybrid hasn't tested any other charge. The valence-band top is the perfect cell's highest level, moved by r²SCAN's step from its k-point to the true top, and the gap of 2.6 eV is HSE06's by our DFT code.", "The remaining notes are on the crystal's structure and ground state.", "The gap in r²SCAN+rVV10 is typically 20 to 30% too narrow, by our tests."], "caution": "Some of these results are doubtful; see the notes after them.", "values": {"host_band_gap_eV": 2.63, "stable_charges": [3, 1, 0, -1], "further_charges_may_be_stable": true, "transition_levels": [{"charges": "+3/+1", "above_valence_band_eV": 0.81, "below_conduction_band_eV": 1.82}, {"charges": "+1/0", "above_valence_band_eV": 1.81, "below_conduction_band_eV": 0.82}, {"charges": "0/-1", "above_valence_band_eV": 1.84, "below_conduction_band_eV": 0.79}]}, "structure": {"cell": {"a": 7.487, "c": 6.196}, "sites": [["Ca", "2a", 0, 0, 0], ["Ga", "4c", 0, 0.5, 0], ["Se", "8j", 0.1749, 0.6749, 0.25]], "relaxed_in": "r²SCAN+rVV10", "starting_structure": "a calculated one from the Alexandria database"}, "ground_state": {"method": "r²SCAN+rVV10", "program": "our DFT code", "energy_above_hull_meV_per_atom": 34, "magnetic_order": "none"}, "notes_on_the_results": {"notes": ["As the Fermi level rises through the gap, the defect's charge goes from +3 to +1, then 0, then −1. (+3/+1) lies 0.81 eV above the valence-band top and 1.82 eV below the conduction-band bottom. It takes more than one electron at once, but there the charge +2 lies 0.02 eV higher, so near that a negative U isn't shown. (+1/0) lies 1.81 eV above the valence-band top and 0.82 eV below the conduction-band bottom. (0/−1) lies 1.84 eV above the valence-band top and 0.79 eV below the conduction-band bottom.", "Counting from the valence-band top, the study from r²SCAN+rVV10's energies, in the same gap, has (+3/+2) at 0.65 eV; (+2/+1) at 0.73 eV; (+1/0) at 1.58 eV; (0/−1) at 1.75 eV.", "At a charge of −1, it has 2 Ga at 2.55 Å and 2 Ca at 3.19 to 3.25 Å, where Se had 2 Ga at 2.41 Å and 2 Ca at 3.17 Å, and lies 0.4 Å off the site. At a charge of 0, with one unpaired electron and 55% of the atoms' spin on one Ga and one Se, it has 2 Ga at 2.53 Å and 2 Ca at 3.27 to 3.37 Å, where Se had 2 Ga at 2.41 Å and 2 Ca at 3.17 Å, and lies 0.3 Å off the site. At a charge of +1, it has 4 Ga at 2.52 to 3.20 Å, 2 Se at 2.72 Å and 2 Ca at 3.45 Å, where Se had 2 Ga at 2.41 Å and 2 Ca at 3.17 Å, and lies 0.4 Å off the site, and 2 Se atoms have moved 0.9 Å towards the defect's site. At a charge of +3, it has 3 Se at 2.54 to 2.90 Å and 1 Ga at 2.81 Å, where Se had 2 Ga at 2.41 Å and 2 Ca at 3.17 Å (of which 2 Ca are now 3.70 to 4.03 Å away and 1 Ga is now 3.25 Å away), and lies 1.4 Å off the site, and one Ga atom has moved 1.5 Å away from the defect's site.", "No charge more positive than +3 was calculated, though it may reach one, so a level may be missing. Only the nearest neighbours are listed, so longer bonds may be left out.", "The charge 0 is stable by only 0.02 eV, which is within this method's error, so it may not be stable at all. HSE06 often makes so wide a gap too narrow, by a few tenths of an eV or, in the widest, by over 2 eV, so levels may lie further from one edge or both than is given, and one just inside the true gap may be missed.", "The remaining notes are on the crystal's structure and ground state.", "The crystal lies 34 meV per atom above another structure of this formula, a measured one (COD 1537523) in space group Fddd."], "on_the_method": {"known_error": "This sort of defect wasn't checked systematically, but donors' levels deeper than 0.1 eV were 0.3 eV from measured ones on average, and anion vacancies' 0.5 eV."}}, "run_times": {"this_property": ["Our DFT code, r²SCAN single point, 2 runs (7 atoms): 6 s (45 k-points) and 11 s (6×6×6 k-mesh) on 4 vCPUs (AMD EPYC).", "Our DFT code, r²SCAN single point with band energies, 4 runs (7 atoms): from 4 s (5×5×5 k-mesh, bands at 4 k-points) to 14 s (45 k-points, bands at 61 k-points) on 4 vCPUs (AMD EPYC), summing to 35 s.", "Our DFT code, HSE06 single point with band energies (7 atoms, 45 k-points, bands at 6 k-points): 69 s on 16 vCPUs (Intel Xeon).", "Our DFT code, r²SCAN DFPT Γ-point phonons, permittivity and Born charges with their ground state (7 atoms, 5×5×5 k-mesh, further k-points of its own for the field's response): 53 s on 16 vCPUs (Intel Xeon).", "pydefect, finite-size charge corrections, 32 runs: 2 to 4 s each on 4 vCPUs, summing to 81 s.", "Its runs, timed or not, include those on the perfect crystal, and the semilocal search for the defect's structures."]}}